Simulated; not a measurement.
{"formula": "TlCu2IBr2", "space_group": "P2_1/m", "property": "band gap", "method": {"name": "HSE06, without phonons or spin–orbit coupling, but for the values that name the coupling", "program": "dft", "known_error": "In our tests on ten halides of Tl or Pb, HSE06 without spin–orbit coupling missed the measured gap by 0.3 eV on average, either way."}, "notes": ["HSE06's band edges were sought on its k-mesh, at points where the ground state's bands lie at or near their edges, and where its own levels pointed to a narrower gap. So a place that symmetry doesn't fix is usually taken from those bands, and is only rough.", "The change that spin–orbit coupling makes to the gap is from HSE06 made self-consistent with it.", "In our tests on five halides of Tl or Pb, HSE06's gap with the coupling was 0.4 to 1.0 eV narrower than the measured one.", "Coordinates of k are in the reciprocal axes of the conventional cell.", "The remaining notes are on the crystal's structure and ground state.", "r²SCAN binds monovalent Cu in halides too weakly against divalent Cu and the metal, by 0.3 to 0.5 eV for each Cu atom in our tests against measurement. So it makes the real CuCl, CuBr and CuI unstable, and halides with less Cu too stable."], "structure": {"cell": {"a": 7.751, "b": 5.333, "c": 8.281, "beta": 110.07}, "sites": [["Tl", "2e", 0.1695, 0.25, 0.3481], ["Cu", "4f", 0.3929, 0.5003, 0.8438], ["I", "2e", 0.7051, 0.25, 0.9226], ["Br", "2e", 0.1061, 0.25, 0.7132], ["Br", "2e", 0.6142, 0.25, 0.4103]], "relaxed_in": "r²SCAN+rVV10", "starting_structure": "a calculated one, made by putting other elements into a structure from the Materials Project or the Crystallography Open Database and relaxing it with the learned potential PET-OMat"}, "values": {"band_gap_eV": 3.14, "gap_type": "indirect", "valence_top_at": "near k = (0.02, 0.36, 0)", "conduction_bottom_at": "zone-boundary point k = (0, 0, 0.5)", "least_direct_gap_eV": 3.31, "least_direct_gap_at": "zone-boundary point k = (0, 0, 0.5)", "band_gap_with_spin_orbit_eV": 2.94, "least_direct_gap_with_spin_orbit_eV": 3.09}, "ground_state": {"method": "r²SCAN+rVV10", "program": "dft", "energy_above_hull_meV_per_atom": 5, "band_gap_eV": 2.22, "band_gap_with_spin_orbit_eV": 2.06, "magnetic_order": "none"}, "run_times": {"this_property": ["HSE06 single point with band energies, 2 runs (12 atoms): 15 s (18 k-points, bands at 2 k-points) and 45 s (45 k-points, bands at 11 k-points) on 16 vCPUs.", "HSE06+SOC single point with band energies (12 atoms, 18 k-points, bands at 2 k-points): 58 s on 32 vCPUs (AMD EPYC).", "Together these used 47 vCPU-minutes."]}}